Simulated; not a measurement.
{"formula": "Rb3ZrF7", "space_group": "Cm", "property": "relaxed structure and formation energy", "method": {"name": "r²SCAN", "program": "dft", "known_error": "On oxides and halides in our tests, it missed measured formation enthalpies by 0.07 eV per atom and volumes by 1% on average. Its competing phases and elements may have used any of our builds. Put on one zero, their energies agreed within 0.13 meV per atom in nine of ten, but about one magnetic run in fifty ended in another state."}, "notes": ["A learned potential took the relaxation's first steps, and DFT finished it. No distortion of lower symmetry was looked for, except any that an order of spins or orbitals brings, so the crystal may be unstable against one.", "The hull is built from a list of measured and predicted phases of these elements, in the same method. Most of those were relaxed by a learned potential and then loosely by DFT, which in a few left the potential's cell as it was.", "In our tests the cohesive energies of 22 transition metals missed by 0.4 eV per atom on average, and a compound carries its elements' errors in proportion.", "A label such as Rb1 counts that element's sites, in the structure's order.", "The formation energy is relative to bcc Rb, ω-Zr (lower in r²SCAN than its usual form) and F₂ molecules.", "The gap of a halide in r²SCAN is typically 25 to 35% too narrow, by our tests."], "caution": "Some of these results are doubtful; see the notes after them.", "structure": {"cell": {"a": 8.811, "b": 8.449, "c": 7.125, "beta": 124.28}, "sites": [["Rb", "2a", 0, 0, 0], ["Rb", "4b", 0.0044, 0.2636, 0.5062], ["Zr", "2a", 0.4548, 0, 0.9722], ["F", "2a", 0.1668, 0, 0.7643], ["F", "2a", 0.3706, 0, 0.192], ["F", "2a", 0.632, 0, 0.8669], ["F", "4b", 0.1325, 0.3351, 0.2128], ["F", "4b", 0.3792, 0.2067, 0.7813]], "relaxed_in": "r²SCAN", "before_relaxation": {"source": "a calculated one from the Alexandria database", "space_group": "Cm", "cell": {"a": 8.83, "b": 8.783, "c": 7.114, "beta": 123.69}, "sites": [["Rb", "2a", 0, 0, 0], ["Rb", "4b", 0.0104, 0.2638, 0.5159], ["Zr", "2a", 0.462, 0, 0.9833], ["F", "2a", 0.1729, 0, 0.7614], ["F", "2a", 0.371, 0, 0.201], ["F", "2a", 0.6295, 0, 0.8595], ["F", "4b", 0.1457, 0.3439, 0.2298], ["F", "4b", 0.3893, 0.2088, 0.806]]}}, "values": {"formation_energy_eV_per_atom": -3.538, "energy_above_hull_meV_per_atom": 0, "cohesive_energy_eV_per_atom": 4.82, "band_gap_eV": 6.81, "gap_is_direct": true, "least_direct_gap_eV": 6.81, "density_g_per_cm3": 3.64, "volume_Å3_per_atom": 19.92, "magnetic_order": "none", "dimensions_of_bonding": 3, "is_polar": true, "nearest_neighbours_Å": {"Zr–F": 2.08, "Rb–F": 2.72}, "neighbours": {"Rb1": "7 F at 2.74 to 3.11 Å", "Rb2": "7 F at 2.72 to 2.94 Å", "Zr": "7 F (6 at 2.08 and 1 at 2.10 Å)", "F1, F2, F3 and F5": "1 Zr at 2.08 to 2.10 Å and 3 Rb at 2.72 to 2.93 Å", "F4": "1 Zr at 2.08 Å and 3 Rb (1 at 2.84, 1 at 2.94 and 1 at 3.11 Å)"}, "shortest_distances_of_other_pairs_Å": {"Rb–Rb": 3.99}, "lowest_mixture_of_other_formulas": [{"formula": "Rb5Zr2F13", "space_group": "C2/m", "share_of_atoms": 0.909, "formation_energy_eV_per_atom": -3.602, "structure_is_by_analogy": true}, {"formula": "RbF", "space_group": "Fm-3m", "share_of_atoms": 0.091, "formation_energy_eV_per_atom": -2.87, "structure_is_from": "the Materials Project"}], "energy_above_that_mixture_meV_per_atom": -2}, "notes_on_the_results": {"notes": ["Learned potentials relaxed some other structures of this formula and put them higher, and DFT didn't calculate them, so one may still be lower. The nearest is in space group P4/mbm, and is estimated to lie about 35 meV per atom higher.", "The relaxed crystal is itself among the listed phases, one built by analogy.", "No moments survive from a start with parallel spins.", "The band gap is direct, at Γ. The valence bands are as high at the zone-boundary point k = (0, 0, 0.5), to within 0.01 eV. Here k is in the reciprocal axes of the conventional cell."]}, "run_times": {"relaxation_and_ground_state": ["The learned potential PET-MAD, first guess at the structure, which DFT may not use (11 atoms): 15 s on 4 vCPUs (Intel Xeon).", "r²SCAN single point, 2 runs (11 atoms): 12 s (45 k-points, spin-polarised) and 17 s (175 k-points) on 4 vCPUs (AMD EPYC).", "r²SCAN relaxation (11 atoms, 45 k-points, 5 steps): 18 s on 4 vCPUs (Intel Xeon).", "r²SCAN single point with band energies (11 atoms, 45 k-points, bands at 107 k-points): 11 s on 16 vCPUs (Intel Xeon).", "r²SCAN single point with band energies (11 atoms, 45 k-points, bands at 29 k-points): 11 s on 4 vCPUs (AMD EPYC).", "Together these used 7.8 vCPU-minutes."]}}